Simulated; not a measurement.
{"formula": "CsSmS2", "space_group": "R-3m", "property": "Seebeck coefficient against doping and temperature", "of": {"carriers": "electrons"}, "method": {"name": "Boltzmann equation at a constant relaxation time, on r²SCAN's bands with spin–orbit coupling and without rVV10", "program": "VASP 6.6.1 and BoltzTraP2 26.3.1", "known_error": "In our only tests with gaps over 1 eV in r²SCAN, on three oxides and TiCoSb, whose gaps reach 2.2 eV, it fell short of all 14 measured coefficients, typically by a third. Our checks add no k-points between the lines that a note describes, so a value can occasionally be off by several times what they show, above all where many bands cross near an edge, as in a supercell."}, "notes": ["The bands are VASP's, with its own PAW files, since our DFT code can't give spin–orbit coupling with the PAW files that we made to hold 4f in the core. So their gap without the coupling can differ from the ground state's.", "Each mass is that of one parabolic band with as many electrons and the same conductivity or Seebeck coefficient.", "The values without an axis are for grains of all orientations side by side.", "While one sign of carrier conducts, the coefficient depends on how the relaxation time changes with energy, and not on its length. The second set of values has scattering in proportion to the density of states, which in doped crystals missed measurements by more, nearly always falling short, and sometimes had the wrong sign.", "The highest power factor is sought among the dopings of 10¹⁷ to 10²¹ per cm³ that give the coefficient the carriers' own sign, and leave the Fermi level within 0.5 eV of the gap.", "Doping only moves the Fermi level in the static crystal's bands, which is crude at 10²¹ per cm³. Phonon drag and polarons are left out, and whether the crystal can be so doped or so heated isn't calculated.", "The remaining notes are on the crystal's structure and ground state.", "Sm is calculated as trivalent, with its 4f electrons held in the core, so their moment and levels are left out. Its PAW file is pslibrary's, regenerated with an added f projector that was set by agreement with VASP.", "Sm's empty 4f level may really lie below the conduction band, and narrow the gap.", "The gap in r²SCAN+rVV10 is usually too narrow, unless a real 4f level lies inside it."], "structure": {"cell": {"a": 4.146, "c": 24.129}, "sites": [["Cs", "3a", 0, 0, 0], ["Sm", "3b", 0, 0, 0.5], ["S", "6c", 0, 0, 0.2288]], "relaxed_in": "r²SCAN+rVV10", "starting_structure": "a calculated one from the Materials Project"}, "values": {"net_doping_per_cm3": [1e+18, 1e+19, 1e+20, 1e+21], "seebeck_coefficient_microvolt_per_K": {"300 K": [-518, -322, -142, -38], "600 K": [-609, -411, -220, -73], "900 K": [-662, -464, -270, -104]}, "seebeck_coefficient_with_scattering_by_density_of_states_microvolt_per_K": {"300 K": [-472, -277, -106, -20], "600 K": [-561, -364, -176, -42], "900 K": [-612, -414, -221, -63]}, "seebeck_coefficient_by_axis_microvolt_per_K": {"a": {"300 K": [-518, -322, -142, -38], "600 K": [-610, -412, -221, -75], "900 K": [-664, -466, -272, -108]}, "c": {"300 K": [-517, -321, -141, -35], "600 K": [-606, -408, -217, -67], "900 K": [-656, -458, -264, -92]}}, "conductivity_over_relaxation_time_1e18_per_ohm_m_s": {"300 K": [0.056, 0.56, 5.5, 50], "600 K": [0.054, 0.54, 5.4, 49], "900 K": [0.053, 0.53, 5.2, 48]}, "conductivity_over_relaxation_time_by_axis_1e18_per_ohm_m_s": {"a": {"300 K": [0.061, 0.61, 6.0, 56], "600 K": [0.059, 0.59, 5.9, 55], "900 K": [0.058, 0.58, 5.7, 54]}, "c": {"300 K": [0.047, 0.47, 4.6, 40], "600 K": [0.045, 0.45, 4.4, 38], "900 K": [0.042, 0.42, 4.2, 36]}}, "fermi_level_above_the_conduction_band_bottom_eV": {"300 K": [-0.09, -0.03, 0.05, 0.28], "600 K": [-0.24, -0.11, 0.02, 0.27], "900 K": [-0.4, -0.22, -0.03, 0.26]}, "conductivity_mass_in_electron_masses": {"300 K": [0.5, 0.5, 0.51, 0.56], "600 K": [0.52, 0.52, 0.52, 0.57], "900 K": [0.54, 0.54, 0.54, 0.58]}, "seebeck_mass_in_electron_masses": {"300 K": [1.2, 1.2, 1.2, 1.3], "600 K": [1.2, 1.2, 1.2, 1.3], "900 K": [1.2, 1.2, 1.2, 1.3]}, "highest_power_factor_over_relaxation_time_1e10_W_per_m_K2_s": {"300 K": 11, "600 K": 31, "900 K": 55}, "doping_at_that_power_factor_per_cm3": {"300 K": 1e+20, "600 K": 3e+20, "900 K": 6e+20}, "seebeck_coefficient_at_that_power_factor_microvolt_per_K": {"300 K": -132, "600 K": -136, "900 K": -139}, "gap_of_these_bands_eV": 2.39}, "ground_state": {"method": "r²SCAN+rVV10", "program": "our DFT code", "energy_above_hull_meV_per_atom": 0, "magnetic_order_without_4f_moments": "none"}, "notes_on_the_results": {"notes": ["The bands have a gap of 2.39 eV, against a gap of 2.45 eV without spin–orbit coupling. The 4f electrons of Sm are held in the core. That leaves out their moments, which would scatter the carriers, and their levels, which may lie in the gap and trap them.", "Within 0.3 eV of their bottom, the conduction bands have minima at the zone-boundary point k = (0, 0.5, 1) (3 valleys). Here k is in the reciprocal axes of the conventional cell. Valleys with a barrier of under 15 meV between them count as one. Where two bands cross, the interpolation can make the crossing look like a valley.", "The sums count the calculated bands' states within 1.2 eV of the band edges, with BoltzTraP2's limit on the Fermi function's argument (fd._FD_XMAX) set to 60. For the second set, our script finds the mean squared velocity at each energy in bins of 0.005 meV, on up to eight randomly shifted k-meshes.", "BoltzTraP2 interpolated the bands from 1,171 k-points that symmetry leaves distinct, and misses further points near the edges by about 1 meV. The crystal's lattice planes lie up to 8.0 Å apart, so each k-point near a band edge was put on a line of 16 across the zone, at right angles to those planes. As a check, the sums were repeated with lines of half as many, and with a Fourier series that is smoother from one line to the next, each time with other random shifts. That changes the given tables of Seebeck coefficients and conductivities by 1% or less, with a coefficient's size taken as at least 86 μV/K and at most 500."]}, "run_times": {"this_property": ["VASP, r²SCAN single point, 2 runs (4 atoms): 19 s (49 k-points, light settings) and 41 s (196 k-points) on 4 vCPUs (Intel Xeon).", "VASP, r²SCAN single point with band energies (4 atoms, 100 k-points, bands at 59 k-points): 97 s on 4 vCPUs (Intel Xeon).", "VASP, r²SCAN+SOC single point with band energies, 7 runs (4 atoms, 100 k-points): from 3.0 min (bands at 48 k-points) to 8.7 min (bands at 241 k-points) on 16 vCPUs, summing to 49 min.", "BoltzTraP2, band interpolation and Boltzmann transport, 3 runs (4 atoms, 4 bands): from 11 s (591 irreducible k-points) to 22 s (1,171 irreducible k-points) on 4 vCPUs (AMD EPYC), summing to 49 s.", "BoltzTraP2, band interpolation and search for valleys (4 atoms, 4 bands, 210 irreducible k-points): 3 s on 4 vCPUs (AMD EPYC).", "Together these used 13 vCPU-hours."]}}